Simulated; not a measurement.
{"subject": "Segregation of H to the coincidence interface of Mo(110) with N-terminated wurtzite AlN(000-1)", "series": ["Guests at the coincidence interface of Mo(110) with N-terminated wurtzite AlN(000-1), in which the guest changes", "H at the interfaces of Mo (bcc), in which the other material or the faces that meet changes"], "method": "Plane-wave PAW r²SCAN, at a cutoff of 510 eV, with no spin–orbit coupling, zero-point energy or entropy. The periodic cell has 152 sites and one guest for every 0.84 nm² of the interface, 8.2 Å from its images. Its size is fixed, and its second interface, whose atoms are held, is 13.3 Å away across the Mo. The learned potential PET-MAD proposed forms at the interface from 72 starts. r²SCAN relaxed 7 of those forms, mostly the likeliest to be lowest. The perfect crystal, in a cell of 128 sites, was searched likewise. The starts had the guest both on sites and in holes, and an atom that it replaces goes to the perfect crystal. A guest beside a vacancy wasn't tried, and a large one may lie lower there. Nor was it tried on the sites of the AlN or inside that, where it may lie lower. Relaxations ran to 0.015 eV/Å, looser than the program's default, on 5 k-points with a Gaussian smearing of 0.25 eV. Each energy is a single point on 30 k-points, at a smearing of 0.15 eV, with a search for lower electronic states, extrapolated to no smearing. In those the program solves a few k-points and interpolates to the rest, which isn't its default, and the search's trials take a coarser mesh. The other cells' meshes are about as dense. The other methods are such single points on r²SCAN's lowest structures, scaled to their own volume of Mo: PBEsol (480 eV, lengths × 0.9932) and RPBE (480 eV, lengths × 1.008). Neighbours are an element's atoms up to 1.25 times as far as its nearest. A segregation energy is a form's energy less that of the guest's lowest form in the perfect crystal, so a negative one means that the interface binds it. Whether the guest would dissolve or precipitate isn't tested.", "known_errors": "In our tests on 6 cases at interfaces, twice the area moved the lowest segregation energy by 0.04 eV on average (8% of the mean size, and at most 0.11 eV), and the change in the work of separation by 0.07 eV on average (8% of the mean size, and at most 0.18 eV). Harder searches on other potentials found a form over 0.05 eV lower, in the bulk or at the interface, in none of 20 random cases, and on the faces in 4 of 20. None of those tests had a compound wire or SiO2. ", "lab_check": "Too few measurements could be compared to pass or fail our segregation energies at interfaces. Against the only one, a loosely measured enthalpy at Al's interface with Al₂O₃, r²SCAN bound the guest too weakly, by 57% of the measured size.", "clean_interface": {"method": "r²SCAN", "surface_cells_of_wire_and_partner": [6, 5], "angle_between_their_shortest_lattice_vectors_deg": 19.5, "wire_strain_percent": 0, "partner_principal_strains_percent": [1.4, -0.6], "wire_thickness_A": 13.3, "partner_thickness_A": 10.4, "wire_atoms_in_a_full_layer": 12, "wire_atoms_added_at_the_interface": 0, "wires_outer_layers": [{"atoms": 12, "spacing_from_the_partners_first_layer_A": 2.01}], "pairs_across_the_interface": {"Mo-Al": {"shortest_A": 2.73, "within_3.3_A": {"pairs_per_nm2": 21.4, "mean_A": 2.97}}, "Mo-N": {"shortest_A": 2.14, "within_2.7_A": {"pairs_per_nm2": 21.4, "mean_A": 2.39}}}, "work_of_separation_J_m2": 4.03, "work_of_parting_one_layer_within_the_wire_J_m2": 5.54, "found_by": "learned potentials' searches over translations and the number of the wire's atoms, with the lowest forms relaxed in r²SCAN. The orientation and termination were chosen, and the interface was kept sharp."}, "in_the_perfect_crystal": [{"form": "interstitial", "r²SCAN": {"nearest_site_of_the_clean_cell_A": 1.76, "guest_to_neighbours_A": {"Mo": [1.83, 1.83, 1.83, 1.83]}, "guest_Voronoi_volume_A3": 8.8, "largest_move_of_the_host_A": 0.07, "guest_Bader_charge_e": -0.56}}], "at_the_interface": [{"form": "interstitial, 0.6 Å from the plane", "such_places_per_nm2": 2.37, "r²SCAN": {"nearest_site_of_the_clean_cell_A": 1.76, "guest_to_neighbours_A": {"Mo": [1.82, 1.86, 1.9], "N": [2.32, 2.37, 2.76]}, "guest_Voronoi_volume_A3": 9.2, "largest_move_of_the_host_A": 0.1, "guest_Bader_charge_e": -0.45, "segregation_energy_eV": -0.57}}, {"form": "interstitial, 0.5 Å from the plane", "such_places_per_nm2": 2.37, "r²SCAN": {"nearest_site_of_the_clean_cell_A": 1.67, "guest_to_neighbours_A": {"Mo": [1.79, 1.85, 1.88], "Al": [2.15], "N": [2.19, 2.47, 2.64]}, "guest_Voronoi_volume_A3": 8.8, "largest_move_of_the_host_A": 0.14, "guest_Bader_charge_e": -0.51, "segregation_energy_eV": -0.44}}, {"form": "interstitial, 0.5 Å from the plane", "such_places_per_nm2": 2.37, "r²SCAN": {"nearest_site_of_the_clean_cell_A": 1.73, "guest_to_neighbours_A": {"Mo": [1.83, 1.83, 1.86], "Al": [2.14], "N": [2.36, 2.37, 2.5]}, "guest_Voronoi_volume_A3": 8.7, "largest_move_of_the_host_A": 0.14, "guest_Bader_charge_e": -0.5, "segregation_energy_eV": -0.44}}, {"form": "interstitial, 0.5 Å from the plane", "such_places_per_nm2": 2.37, "r²SCAN": {"nearest_site_of_the_clean_cell_A": 1.73, "guest_to_neighbours_A": {"Mo": [1.79, 1.82, 1.86], "N": [2.16, 2.38], "Al": [2.39]}, "guest_Voronoi_volume_A3": 9.0, "largest_move_of_the_host_A": 0.16, "guest_Bader_charge_e": -0.45, "segregation_energy_eV": -0.38}}, {"form": "in place of Mo, 1.9 Å from the plane", "such_places_per_nm2": 2.37, "r²SCAN": {"site_without_the_guest": {"neighbours": "2 N at a mean 2.50 Å, 10 Mo at a mean 2.88 Å and 2 Al at a mean 3.09 Å", "Voronoi_volume_A3": 14.8}, "guest_off_that_site_A": 1.23, "guest_to_neighbours_A": {"Mo": [1.93, 1.99, 2.02, 2.4]}, "guest_Voronoi_volume_A3": 13.1, "largest_move_of_the_host_A": 0.2, "guest_Bader_charge_e": -0.42, "segregation_energy_eV": -0.26}}], "lowest_form": {"segregation_energy_eV": {"r²SCAN": -0.57, "PBEsol": -0.54, "RPBE": -0.52}, "agreement": "The methods agree on the sign. In r²SCAN, PBEsol and RPBE the interface binds the guest. They span 0.05 eV, or 9% of the largest."}, "cohesion": {"method": "The cell is parted between its two materials by 13 Å of vacuum, with a dipole correction, and relaxed. The change in the work of separation is the guest's energy on the faces less that in its lowest form at the interface (Rice and Wang's measure), so a positive one strengthens it and a negative one embrittles it. This is ideal brittle parting, with no plasticity, and it matters only as far as the guest gathers there. r²SCAN relaxed 3 of the potential's forms on the faces. The two materials stay joined at the cell's second interface.", "lab_check": "This sort missed its lab check, of the sign of a guest's effect on adhesion. With the guest in the lowest form that counted on either face, r²SCAN (in some cases r²SCAN+rVV10) had the right sign in 12 of 13 cases where it lowers a measured adhesion, and in 6 of 11 where it raises one (3 of 11 before we found values on oxides' faces unsound, and stopped counting them). With the guest kept on the wire's face those were 9 of 13 and 9 of 11. Most of the measurements are loose, and a bare face can be far more reactive than a real one.", "doubts": ["Some of these results are doubtful; see the notes after them."], "with_the_guest_on_the_face_of_the_wire": {"form": "added, 1.1 Å beyond the outermost plane of the face of Mo", "r²SCAN": {"guest_to_neighbours_A": {"Mo": [1.93, 2.02, 2.03]}, "largest_move_of_the_host_A": 0.04, "guest_Bader_charge_e": -0.5, "change_in_work_function_eV": 0.01, "segregation_energy_eV": -1.38}, "change_in_work_of_separation_eV_per_guest": {"r²SCAN": -0.81, "PBEsol": -0.8, "RPBE": -0.8}, "at_this_coverage": {"r²SCAN": {"J_m2": -0.15, "percent_of_the_clean_work": -3.8}}, "agreement": "The methods agree on the sign. In r²SCAN, PBEsol and RPBE it lowers the work of this parting, which isn't the easiest. They span 0.01 eV, or 1% of the largest."}, "with_the_guest_on_the_face_of_the_other_material": {"form": "added, 1.1 Å beyond the outermost plane of the face of AlN", "r²SCAN": {"guest_to_neighbours_A": {"N": [1.02]}, "largest_move_of_the_host_A": 0.12, "guest_Bader_charge_e": 0.37, "change_in_work_function_eV": -0.22, "segregation_energy_eV": -3.08}, "change_in_work_of_separation_eV_per_guest": {"r²SCAN": -2.51, "PBEsol": -2.64, "RPBE": -2.56}, "at_this_coverage": {"r²SCAN": {"J_m2": -0.48, "percent_of_the_clean_work": -11.8}}, "agreement": "The methods agree on the sign. In r²SCAN, PBEsol and RPBE it lowers the work of separation of the interface. They span 0.13 eV, or 5% of the largest."}, "notes_on_the_results": {"doubts": ["In r²SCAN, PBEsol and RPBE, on the faces, the cell without the guest is magnetic, and the guest can change its moments."]}}, "structure": {"about": "The lowest form at the interface, relaxed in r²SCAN, in Å, from the guest outwards. The interface is normal to z.", "cell": [[-2.729, 7.718, 0.0], [-10.914, 0.0, 0.0], [-1.044, -0.661, 23.784]], "atoms": "H 0.00 0.00 0.00; Mo 1.39 -1.08 -0.45; Mo 0.74 1.64 -0.46; Mo -1.47 -1.11 -0.44; N -1.67 0.37 1.57; N 1.14 -1.17 1.72; Al -0.67 -1.16 2.19; Mo -2.13 1.46 -0.43; Mo -0.35 0.24 -2.65; N 1.06 1.90 1.69; Al -0.74 1.91 2.16; Al 2.02 0.37 2.20; N -1.59 -2.71 1.43; Mo 0.53 -2.34 -2.61; Mo 2.38 0.26 -2.64; Mo -0.30 -3.58 -0.47; Mo 3.35 1.46 -0.44; Al 2.03 -2.70 2.18; Mo -1.24 2.80 -2.63; Mo -3.08 0.26 -2.64; Al -3.45 0.38 2.21; N 3.82 0.36 1.54; N -1.65 3.49 1.49; Mo 1.50 2.85 -2.63; Mo -2.21 -2.33 -2.65; Mo 4.06 -1.06 -0.42; Mo -4.11 -1.04 -0.42; N -0.71 -1.16 4.07; Mo 2.33 -3.65 -0.43; Al 2.00 3.45 2.17; N -0.73 1.93 4.06; N 2.03 0.38 4.10; Mo 3.26 -2.33 -2.65; N -4.35 -1.15 1.70; Mo -3.14 -3.64 -0.46; Al -3.43 -2.69 2.16; Al 1.11 -1.17 4.65; N 3.86 -2.71 1.43; Al -1.63 0.39 4.67; Mo -4.75 1.56 -0.45; N -4.40 1.90 1.68; Mo -1.26 -1.04 -4.85; Mo 0.56 1.53 -4.87; Al 1.09 1.93 4.64; Mo 1.46 -1.04 -4.88; N 2.05 -2.73 4.06; Al -3.46 3.45 2.17; N -3.43 0.38 4.11; N 3.80 3.49 1.48; Al 4.78 -1.16 2.21; Mo -3.97 2.83 -2.61; Mo -2.17 1.53 -4.85; Al -1.63 -2.70 4.68; Mo 4.22 2.81 -2.63; N 2.03 3.49 4.05; Mo 5.11 0.24 -2.65; N -3.41 -2.72 4.05; Al -1.63 3.47 4.67; Mo 3.28 1.53 -4.86; Al 3.83 0.39 4.68; Mo -0.35 -3.62 -4.86; Mo 5.15 -3.57 -0.48; N -3.43 3.49 4.06; N 4.74 -1.16 4.08; Mo -4.00 -1.04 -4.88; Al -4.35 -1.17 4.66; Mo 4.19 -1.04 -4.85; Mo 2.37 -3.61 -4.85; Al 3.83 -2.71 4.69; Al -4.37 1.93 4.65; N 1.09 -1.17 6.55; N -1.63 0.39 6.56; Mo -3.08 -3.61 -4.86; Al -6.19 1.92 2.15; N 1.09 1.94 6.54; Mo 5.98 -2.33 -2.62; Al 3.83 3.47 4.66; Mo -4.90 1.52 -4.87; Mo -0.36 0.24 -7.09; N -1.64 -2.70 6.57; Al -0.72 -1.15 7.16; Al 2.01 0.38 7.13; Al -0.70 1.94 7.16; Mo 2.38 0.24 -7.08; Mo 0.55 -2.33 -7.08; N -1.63 3.48 6.55; N 3.83 0.39 6.56; N -6.19 1.93 4.05; Mo -3.08 0.24 -7.08; Mo -1.27 2.82 -7.09; Mo 1.46 2.82 -7.09; Mo -2.17 -2.34 -7.10; Mo 5.10 -3.62 -4.86; Al -3.45 0.38 7.13; Al 2.01 -2.71 7.18; N -4.37 -1.18 6.56; N 3.82 -2.70 6.57; N -4.36 1.94 6.54; Mo 3.29 -2.34 -7.10; Al 2.02 3.47 7.15; N 3.83 3.48 6.55; Al -3.44 -2.71 7.18; Mo -3.99 2.81 -7.08; Al -3.43 3.47 7.15; Al 4.74 -1.15 7.17; Mo 4.19 2.82 -7.09; Mo 5.10 0.24 -7.09; N -0.72 -1.14 9.06; N 2.01 0.37 9.01; N -0.69 1.94 9.04; Mo 0.55 1.52 -9.31; Mo -1.27 -1.06 -9.32; Mo 1.48 -1.06 -9.33; Mo 6.01 -2.33 -7.09; Al -6.16 1.94 7.16; N -3.44 0.37 9.01; Mo -2.17 1.53 -9.30; N 2.02 -2.71 9.09; Al 1.08 -1.17 9.68; Al -1.65 0.43 9.67; N 2.04 3.48 9.04; Al 1.15 1.92 9.67; Mo 3.29 1.53 -9.30; N -3.44 -2.71 9.09; Mo -0.36 4.11 -9.32; Al -1.62 -2.70 9.69; Mo -3.98 -1.06 -9.33; N -3.41 3.48 9.04; Mo 4.19 -1.06 -9.32; N 4.73 -1.14 9.06; Al 3.80 0.43 9.67; Al -1.62 3.46 9.73; Mo 2.36 4.10 -9.34; Mo -4.91 1.52 -9.30; Mo -3.10 4.10 -9.34; Al -4.38 -1.17 9.68; Al -4.31 1.92 9.67; Al 3.84 -2.70 9.69; N -6.14 1.94 9.04; Mo -0.32 0.21 -11.49; Mo 2.42 0.30 -11.46; Mo -5.81 4.11 -9.32; Mo 0.54 -2.37 -11.48; Mo -3.04 0.30 -11.46; Mo 1.41 2.81 -11.46; Mo -1.30 2.75 -11.51; Mo -2.18 -2.30 -11.60; Mo 3.28 -2.30 -11.60; Mo -4.04 2.81 -11.46; Al -7.08 3.46 9.73; Mo 4.16 2.75 -11.51; Mo 5.14 0.21 -11.49; Mo 6.00 -2.37 -11.48"}, "run_times": ["relaxations with the learned potential PET-MAD, which propose the guest's sites, 3 runs (128 to 152 atoms): 63 to 239 s each on 16 vCPUs (AMD EPYC, Intel Xeon).", "r²SCAN relaxation, 12 runs (128 to 153 atoms): 151 to 750 s each on 8 vCPUs (AMD EPYC, Intel Xeon).", "r²SCAN single point, with a search for lower electronic states, in the DFT code, 6 runs (128 to 153 atoms): 35 to 108 s each on one H200.", "PBEsol stresses of the perfect crystal, for its lattice, in the DFT code (1 atoms): 5 s on 16 vCPUs (AMD EPYC).", "PBEsol single point, with a search for lower electronic states, in the DFT code, 5 runs (129 to 153 atoms): 22 to 72 s each on one H200.", "PBEsol single point, with a search for lower electronic states, in the DFT code, 2 runs (128 to 153 atoms): 269 to 272 s each on 16 vCPUs (AMD EPYC).", "RPBE stresses of the perfect crystal, for its lattice, in the DFT code (1 atoms): 4 s on 16 vCPUs (AMD EPYC).", "RPBE single point, with a search for lower electronic states, in the DFT code, 5 runs (129 to 153 atoms): 21 to 85 s each on one H200.", "RPBE single point, with a search for lower electronic states, in the DFT code, 2 runs (128 to 153 atoms): 164 to 264 s each on 16 vCPUs (AMD EPYC).", "r²SCAN single point, with a search for lower electronic states, in the DFT code, 5 runs (152 to 153 atoms): 561 to 733 s each on 16 vCPUs (AMD EPYC).", "r²SCAN relaxation, 2 runs (152 atoms): 31 to 34 s each on one H200.", "r²SCAN relaxation, 3 runs (153 atoms): 550 to 1,292 s each on 16 vCPUs (AMD EPYC)."]}